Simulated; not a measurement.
{"formula": "LiAlO2", "space_group": "I4_1/amd", "property": "band gap", "method": {"name": "HSE06, without phonons or spin–orbit coupling, but for the values that name the coupling", "program": "dft"}, "notes": ["Coordinates of k are in the reciprocal axes of the conventional cell."], "structure": {"origin_choice": 2, "cell": {"a": 3.866, "c": 8.303}, "sites": [["Li", "4a", 0, 0.75, 0.125], ["Al", "4b", 0, 0.25, 0.375], ["O", "8e", 0, 0.25, 0.1488]], "relaxed_in": "r²SCAN", "starting_structure": "a calculated one from the Open Quantum Materials Database"}, "values": {"band_gap_eV": 8.1, "gap_type": "indirect", "valence_top_at": "zone-boundary point k = (0.5, 0.5, 0.5)", "conduction_bottom_at": "Γ", "least_direct_gap_eV": 8.32, "least_direct_gap_at": "Γ", "band_gap_with_spin_orbit_eV": 8.1}, "ground_state": {"method": "r²SCAN", "program": "dft", "energy_above_hull_meV_per_atom": 32, "band_gap_eV": 7.12, "magnetic_order": "none"}, "notes_on_the_results": {"notes": ["Spin–orbit coupling doesn't change the gap in r²SCAN on this structure, and so is taken not to change HSE06's.", "The remaining notes are on the crystal's structure and ground state.", "The crystal lies 32 meV per atom above another structure of this formula, a measured one (COD 9009880) in space group R-3m."], "on_the_method": {"known_error": "In our tests on 19 crystals other than halides to which it gave over 6 eV, HSE06 missed the measured gap, mostly an edge of absorption, by 0.65 eV on average, and was usually too narrow."}}, "run_times": {"this_property": ["HSE06 single point with band energies (8 atoms, 75 k-points, bands at 2 k-points): 6 s on 16 vCPUs (AMD EPYC).", "r²SCAN+SOC single point with band energies (8 atoms, 147 k-points, with a search for the band edges over many further k-points): 8 s on 16 vCPUs (AMD EPYC).", "Together these used 3.7 vCPU-minutes.", "Of these, the runs added for a study of the band edges with spin–orbit coupling (methods run: r²SCAN+SOC) used 2.1 vCPU-minutes.", "A calculation may also rest on runs that weren't added for it."]}}